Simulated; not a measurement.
{"material": "amorphous Si₀.₈Ta₀.₂O₁.₅₃N₀.₃₈ on GaSb", "family": "amorphous insulators on silicon, germanium and other cubic channels", "design": {"channel": "GaSb", "host": "Si", "guest": "Ta", "share": 0.2, "nitrogen": 0.2}, "what": "one cell of amorphous Si₀.₈Ta₀.₂O₁.₅₃N₀.₃₈", "formula": "Ta8N16O60Si32", "method": "Quenched from the melt with the learned potential PET-MAD, which also gave the vibrations, and relaxed with its cell in r²SCAN (our DFT code). The gap with vibrations is from one snapshot, so its difference from the gap at rest is noisy. A gap is at Γ. It passes over one filled level for every 20 anions, and up to as many empty ones that are spread over fewer than ten atoms. The optical permittivity is from r²SCAN in VASP.", "check_against_measurements": {"summary": "This method failed its check, against internal photoemission from one group on 12 channels and photoemission from seven groups on silicon. Between channels, a change in the insulator's conduction edge over the channel's valence edge was 0.68 eV off (root mean square), where 0.5 was allowed and predicting no change gives 0.70. A change of insulator was 0.69 eV off for electrons, against 0.64, and 0.87 for holes, against 0.92. Without silica, both were about twice as far off as predicting no change. Against internal photoemission, the conduction edges of insulators other than silica lay 0.5 eV too low on silicon, on average, and 0.5 eV too high on germanium. Barriers for holes were 0.7 eV too high on average, and Al₂O₃'s and HfO₂'s on silicon 0.9 to 2.3 eV too high. Nine of the alloy channels weren't compared, SiGe among them. The channel's gap, which the barrier for electrons subtracts, is unchecked, as are the density, the permittivity and the bonds.", "properties": {}}, "caveats": ["By our own rule, a cell is partly crystallised if its cations' strongest Bragg peak is over half a perfect crystal's. Glassy ones have 0.15 to 0.4 of it, and some lie between.", "The hybrid's gaps of these glasses can miss those of real films by about 2 eV either way. Silica's is 9.9 eV against a measured 8.9 (Afanas'ev and Stesmans, 2000)."], "quench_ps": 13.8, "partly_crystallised": false, "density_g_cm3": 3.646, "optical_permittivity_zz": 2.889, "gap_ev": {"r2scan": 3.975, "hse06": 5.025, "dielectric_dependent_pbe0": 6.69, "dielectric_dependent_pbe0_with_vibrations": 6.233}, "cations": {"Si": {"anions_around": 4.0, "median_bond_angstrom": 1.64}, "Ta": {"anions_around": 5.375, "median_bond_angstrom": 1.946}}, "largest_force_left_ev_angstrom": 0.04, "structure_from_learned_potential": {"lattice_angstrom": [[11.753, 0.0, 0.0], [0.0, 11.753, 0.0], [0.0, 0.0, 11.753]], "sites_fractional": [["O", 0.3805, 0.4035, 0.7092], ["N", 0.3658, 0.1823, 0.7453], ["O", 0.3205, 0.4753, 0.1535], ["O", 0.1767, 0.2794, 0.2856], ["Si", 0.3766, 0.4438, 0.2819], ["O", 0.3593, 0.146, 0.3567], ["N", 0.4803, 0.9749, 0.7086], ["Si", 0.1156, 0.9384, 0.3029], ["Ta", 0.0344, 0.2677, 0.9457], ["Si", 0.1872, 0.6608, 0.6884], ["O", 0.2362, 0.9844, 0.7573], ["Si", 0.3831, 0.7591, 0.7324], ["Si", 0.8978, 0.9649, 0.4266], ["O", 0.6613, 0.4097, 0.0066], ["Si", 0.1256, 0.4756, 0.8402], ["O", 0.2876, 0.4231, 0.3822], ["Si", 0.9393, 0.1366, 0.2588], ["Ta", 0.9404, 0.5131, 0.0612], ["Si", 0.3392, 0.4851, 0.0189], ["Si", 0.2407, 0.7932, 0.4963], ["O", 0.7489, 0.3742, 0.7903], ["O", 0.0106, 0.2032, 0.1601], ["O", 0.952, 0.9285, 0.0541], ["O", 0.3401, 0.7553, 0.4055], ["Si", 0.8439, 0.8526, 0.772], ["Si", 0.7066, 0.4665, 0.8892], ["O", 0.2102, 0.7272, 0.0475], ["N", 0.5507, 0.7465, 0.2794], ["O", 0.1558, 0.2986, 0.0465], ["O", 0.7873, 0.0398, 0.9633], ["O", 0.9088, 0.7708, 0.6851], ["Si", 0.0343, 0.1328, 0.5578], ["O", 0.9304, 0.2287, 0.3605], ["O", 0.6959, 0.3243, 0.205], ["O", 0.9141, 0.351, 0.9954], ["N", 0.9163, 0.8249, 0.4456], ["Ta", 0.9654, 0.72, 0.5441], ["Si", 0.4542, 0.8236, 0.3646], ["N", 0.9608, 0.2654, 0.577], ["O", 0.5107, 0.8732, 0.4822], ["O", 0.5636, 0.3015, 0.6659], ["N", 0.5888, 0.5045, 0.7985], ["O", 0.9957, 0.1174, 0.9298], ["O", 0.6751, 0.5772, 0.3921], ["O", 0.4539, 0.3302, 0.2592], ["Si", 0.8666, 0.2838, 0.4692], ["O", 0.4284, 0.8011, 0.0753], ["O", 0.1412, 0.7693, 0.7655], ["O", 0.097, 0.1528, 0.6811], ["O", 0.6941, 0.723, 0.0616], ["N", 0.9839, 0.0099, 0.3158], ["O", 0.1658, 0.8897, 0.4286], ["Ta", 0.424, 0.5077, 0.8133], ["Si", 0.3351, 0.7449, 0.9912], ["O", 0.1392, 0.1483, 0.4678], ["O", 0.3521, 0.0313, 0.5598], ["Ta", 0.5849, 0.8928, 0.7981], ["N", 0.1415, 0.6986, 0.5518], ["O", 0.3852, 0.273, 0.5284], ["N", 0.0801, 0.3424, 0.802], ["O", 0.1139, 0.5499, 0.7263], ["Si", 0.6685, 0.0221, 0.0303], ["Si", 0.6901, 0.1883, 0.1971], ["O", 0.95, 0.0271, 0.5423], ["Si", 0.424, 0.2766, 0.6626], ["O", 0.8147, 0.4978, 0.1618], ["O", 0.3879, 0.6139, 0.9769], ["N", 0.2053, 0.0099, 0.2242], ["N", 0.5837, 0.933, 0.9544], ["N", 0.3278, 0.6265, 0.7255], ["O", 0.8118, 0.1262, 0.2066], ["O", 0.3217, 0.8145, 0.6166], ["O", 0.172, 0.344, 0.5748], ["O", 0.4219, 0.9323, 0.2863], ["Si", 0.7616, 0.5154, 0.4804], ["Si", 0.0779, 0.2918, 0.6644], ["Si", 0.3355, 0.0393, 0.2517], ["Si", 0.4673, 0.1944, 0.2764], ["N", 0.604, 0.1535, 0.3111], ["O", 0.7274, 0.9099, 0.7227], ["Si", 0.2037, 0.8746, 0.8332], ["Ta", 0.5814, 0.8151, 0.1239], ["O", 0.041, 0.4355, 0.1699], ["Si", 0.1018, 0.3094, 0.179], ["O", 0.6357, 0.1483, 0.0758], ["Si", 0.8092, 0.6913, 0.9815], ["O", 0.9305, 0.9453, 0.8212], ["O", 0.748, 0.215, 0.4902], ["O", 0.0514, 0.5213, 0.9427], ["Si", 0.9186, 0.0045, 0.9455], ["Ta", 0.0622, 0.8063, 0.0708], ["O", 0.2497, 0.4773, 0.9055], ["Si", 0.6916, 0.4418, 0.1367], ["O", 0.793, 0.7837, 0.8806], ["N", 0.8083, 0.5573, 0.9344], ["O", 0.6022, 0.5368, 0.1813], ["O", 0.1299, 0.8997, 0.9448], ["O", 0.5783, 0.0775, 0.5248], ["O", 0.5212, 0.7486, 0.753], ["O", 0.8646, 0.5983, 0.5193], ["Si", 0.4832, 0.9854, 0.5591], ["O", 0.8292, 0.4092, 0.4279], ["O", 0.4202, 0.1168, 0.1692], ["O", 0.766, 0.0083, 0.4124], ["Si", 0.344, 0.0534, 0.7025], ["Si", 0.6749, 0.1121, 0.4342], ["Si", 0.5749, 0.6017, 0.3005], ["O", 0.454, 0.5457, 0.3326], ["O", 0.6892, 0.4726, 0.5885], ["O", 0.6679, 0.9458, 0.1517], ["Ta", 0.246, 0.2743, 0.4447], ["O", 0.4353, 0.4139, 0.9541], ["N", 0.9402, 0.6908, 0.0541], ["N", 0.3356, 0.8157, 0.8633], ["O", 0.0794, 0.822, 0.2271], ["Si", 0.6459, 0.4054, 0.6994]]}, "structure_after_r2scan": {"lattice_angstrom": [[11.568, 0.224, -0.262], [0.224, 12.089, 0.187], [-0.262, 0.187, 11.511]], "sites_fractional": [["O", 0.3806, 0.3926, 0.7099], ["N", 0.3792, 0.1733, 0.7494], ["O", 0.3098, 0.4725, 0.1541], ["O", 0.1906, 0.2727, 0.2809], ["Si", 0.3697, 0.4427, 0.2873], ["O", 0.365, 0.1374, 0.3597], ["N", 0.4846, 0.9683, 0.7109], ["Si", 0.1187, 0.9446, 0.2988], ["Ta", 0.0245, 0.2676, 0.9385], ["Si", 0.1878, 0.6624, 0.6855], ["O", 0.2424, 0.9818, 0.758], ["Si", 0.3878, 0.7501, 0.7359], ["Si", 0.907, 0.9696, 0.4309], ["O", 0.6638, 0.4156, 0.007], ["Si", 0.1159, 0.4793, 0.8362], ["O", 0.2803, 0.4231, 0.3868], ["Si", 0.9374, 0.1401, 0.2569], ["Ta", 0.9423, 0.5174, 0.0645], ["Si", 0.3372, 0.4835, 0.0201], ["Si", 0.2438, 0.7947, 0.4941], ["O", 0.7598, 0.381, 0.7991], ["O", 0.0103, 0.2064, 0.1609], ["O", 0.9521, 0.9287, 0.049], ["O", 0.3419, 0.7607, 0.4009], ["Si", 0.8399, 0.8542, 0.7673], ["Si", 0.7092, 0.473, 0.8907], ["O", 0.2108, 0.7214, 0.0507], ["N", 0.5499, 0.7441, 0.2844], ["O", 0.1525, 0.292, 0.0398], ["O", 0.7737, 0.0372, 0.9572], ["O", 0.9066, 0.7682, 0.6888], ["Si", 0.0429, 0.1325, 0.5649], ["O", 0.9226, 0.2274, 0.3586], ["O", 0.6886, 0.3228, 0.2047], ["O", 0.9154, 0.36, 0.9925], ["N", 0.9189, 0.8307, 0.4479], ["Ta", 0.9643, 0.7197, 0.5463], ["Si", 0.4558, 0.8262, 0.3621], ["N", 0.9599, 0.2581, 0.5794], ["O", 0.5106, 0.8791, 0.481], ["O", 0.5735, 0.2993, 0.6739], ["N", 0.5859, 0.5003, 0.7931], ["O", 0.9752, 0.1236, 0.924], ["O", 0.6726, 0.5748, 0.3941], ["O", 0.4462, 0.3284, 0.2685], ["Si", 0.862, 0.2824, 0.4676], ["O", 0.4297, 0.7907, 0.0782], ["O", 0.1426, 0.7725, 0.7561], ["O", 0.1103, 0.1577, 0.6905], ["O", 0.6953, 0.7294, 0.0689], ["N", 0.9854, 0.0142, 0.3152], ["O", 0.1705, 0.8982, 0.43], ["Ta", 0.4217, 0.4956, 0.8118], ["Si", 0.3364, 0.7346, 0.9943], ["O", 0.1422, 0.1526, 0.4708], ["O", 0.3507, 0.0342, 0.5602], ["Ta", 0.5901, 0.883, 0.805], ["N", 0.1439, 0.7021, 0.544], ["O", 0.394, 0.2678, 0.5296], ["N", 0.0729, 0.3508, 0.7971], ["O", 0.108, 0.5595, 0.7214], ["Si", 0.6595, 0.0234, 0.0325], ["Si", 0.6835, 0.1907, 0.1906], ["O", 0.9678, 0.0249, 0.5483], ["Si", 0.4338, 0.269, 0.6687], ["O", 0.8193, 0.49, 0.1657], ["O", 0.3878, 0.6059, 0.9809], ["N", 0.2038, 0.0149, 0.2177], ["N", 0.5753, 0.9307, 0.9619], ["N", 0.3305, 0.6227, 0.7252], ["O", 0.8102, 0.1307, 0.195], ["O", 0.3275, 0.8118, 0.6163], ["O", 0.172, 0.3429, 0.5739], ["O", 0.4278, 0.9331, 0.2729], ["Si", 0.7671, 0.5142, 0.4828], ["Si", 0.0799, 0.2923, 0.6638], ["Si", 0.3358, 0.0436, 0.2472], ["Si", 0.4617, 0.1949, 0.2758], ["N", 0.603, 0.1527, 0.3068], ["O", 0.72, 0.9095, 0.7104], ["Si", 0.2058, 0.8716, 0.8285], ["Ta", 0.5827, 0.8226, 0.1284], ["O", 0.0492, 0.4312, 0.1691], ["Si", 0.1053, 0.304, 0.1743], ["O", 0.6241, 0.149, 0.069], ["Si", 0.8053, 0.6968, 0.985], ["O", 0.922, 0.9471, 0.817], ["O", 0.7422, 0.2199, 0.4896], ["O", 0.0419, 0.5258, 0.9369], ["Si", 0.9088, 0.0087, 0.9398], ["Ta", 0.0637, 0.8059, 0.0699], ["O", 0.2443, 0.478, 0.9037], ["Si", 0.692, 0.4424, 0.1409], ["O", 0.7835, 0.7904, 0.8795], ["N", 0.8017, 0.5679, 0.9373], ["O", 0.6009, 0.538, 0.1806], ["O", 0.1294, 0.8934, 0.939], ["O", 0.5802, 0.0759, 0.5268], ["O", 0.5282, 0.7435, 0.7613], ["O", 0.8676, 0.5988, 0.5181], ["Si", 0.485, 0.9868, 0.5584], ["O", 0.833, 0.41, 0.4291], ["O", 0.4101, 0.1272, 0.1638], ["O", 0.7734, 0.018, 0.4193], ["Si", 0.3493, 0.0506, 0.7056], ["Si", 0.675, 0.1153, 0.4371], ["Si", 0.5683, 0.6012, 0.2989], ["O", 0.4489, 0.5429, 0.3295], ["O", 0.6966, 0.4678, 0.5902], ["O", 0.6691, 0.9491, 0.1582], ["Ta", 0.2485, 0.2723, 0.447], ["O", 0.4349, 0.4095, 0.9607], ["N", 0.9411, 0.6908, 0.0583], ["N", 0.337, 0.8042, 0.8634], ["O", 0.0863, 0.8283, 0.2272], ["Si", 0.6517, 0.4032, 0.702]]}, "run_times": ["r²SCAN and HSE06 on the channel's crystal in our DFT code (8 atoms): 64 s on 16 vCPUs (AMD EPYC).", "melt, quench and vibrations of the glass with PET-MAD, 6 runs (116 atoms): 1,273 to 3,053 s each on 4 vCPUs (AMD EPYC, Intel Xeon).", "r²SCAN relaxation of the glass in our DFT code, 6 runs (116 atoms): 181 to 275 s each on 16 vCPUs (AMD EPYC, Intel Xeon).", "levels of the glass in our DFT code, once with HSE06 and twice with dielectric-dependent PBE0, 6 runs (116 atoms): 162 to 408 s each on 16 vCPUs (AMD EPYC, Intel Xeon).", "melt and quench of the insulator on the channel with PET-MAD, 10 runs (273 atoms): 1,223 to 1,454 s each on 16 vCPUs (AMD EPYC).", "r²SCAN relaxation of the stack in our DFT code, 10 runs (273 atoms): 373 to 966 s each on 16 vCPUs (AMD EPYC, Intel Xeon)."]}